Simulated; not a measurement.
{"formula": "YbS2", "space_group": "P-1", "property": "surface energy and work function", "of": {"face": "(1 2 0)", "termination": "2 S, with 5 S at 0.12 Å beneath it as cut"}, "method": {"name": "r²SCAN on a slab", "program": "dft", "known_error": "In our r²SCAN tests on four faces of Fe and Ni, work functions were 0.25 to 1.0 eV too low, and Fe's mean surface energy matched measurement; other magnets' are untested."}, "notes": ["The slab was started in the crystal's magnetic order, and no other was tried at the face.", "Its f electrons can settle in other orbitals than the crystal's, which isn't checked directly. In our tests that moved a metal's surface energy by about 0.1 J/m², and made an oxide's far too high.", "The surface stress is rough: in our test on one face of a metal, it went from 0.8 to 1.9 N/m with the mesh and the thickness.", "The moments are sizes, for each element's outermost atoms, however deep those lie. Each is within a sphere whose radius is about 0.4 of its atom's shortest bond, so a change in that bond at the face changes the value by that alone.", "The cut breaks 11.8 Yb–S (2.86 to 3.00 Å) and 5.9 S–S (2.25 to 2.74 Å) bonds per nm², for the two new faces together.", "The slab is bare and stoichiometric. A learned potential (PET-OMat) chose its cut, and r²SCAN relaxed it from the crystal's own positions, with its middle held. A reconstruction may have been missed, and no other thickness was tried.", "The values leave out spin–orbit coupling.", "The remaining notes are on the crystal's structure and ground state.", "r²SCAN binds trivalent Yb too weakly, by about 0.6 eV for each Yb atom beyond its usual error, and divalent YbCl₂ by 0.4, in our tests against measurement. It also puts Yb's filled 4f levels too high, which narrows the gap of a compound of divalent Yb or closes it.", "r²SCAN can give a metal moments that are too large, or that the real one lacks, and can choose the wrong order."], "caution": "Some of these results are doubtful; see the notes after them.", "structure": {"cell": {"a": 7.78, "b": 8.106, "c": 9.097, "alpha": 70.22, "beta": 85.54, "gamma": 70.67}, "sites": [["Yb", "2i", 0.0579, 0.4777, 0.2841], ["Yb", "2i", 0.0689, 0.9612, 0.7816], ["Yb", "2i", 0.4367, 0.777, 0.4744], ["Yb", "2i", 0.4408, 0.2869, 0.9663], ["S", "2i", 0.1081, 0.5633, 0.9551], ["S", "2i", 0.1247, 0.0893, 0.4384], ["S", "2i", 0.2439, 0.0136, 0.0098], ["S", "2i", 0.2451, 0.5133, 0.5105], ["S", "2i", 0.2511, 0.7404, 0.2432], ["S", "2i", 0.2608, 0.2302, 0.7431], ["S", "2i", 0.3627, 0.1684, 0.3161], ["S", "2i", 0.3885, 0.6735, 0.7995]], "relaxed_in": "r²SCAN", "starting_structure": "a calculated one from the Materials Project", "slab": {"atoms": 72, "thickness_A": 11.3, "surface_cell": {"a": 9.1, "b": 14.98, "gamma": 84.1}}}, "values": {"surface_energy_J_per_m2": null, "work_function_eV": 5.53, "tensile_surface_stress_averaged_over_directions_N_per_m": 1.4, "outer_atoms_move_out_from_slab_middle_A": {"S": {"least": -0.35, "greatest": 0.08}}, "moment_within_spheres_of_topmost_atoms_μB": {"Yb": 0.54}, "their_moment_within_spheres_in_the_crystal_μB": {"Yb": 0.45}}, "ground_state": {"method": "r²SCAN", "program": "dft", "energy_above_hull_meV_per_atom": 92, "magnetic_order": "ferromagnetic"}, "notes_on_the_results": {"notes": ["Relaxed in a learned potential, the crystal would itself distort in this face's cell. That may have lowered the surface energy by up to 0.48 J/m², so it isn't given as a value. The slab's free planes may have distorted too, so its other values are less sure.", "The atoms of so soft a crystal can stay where they began, with forces under the limit, so the outer atoms' moves are unsure.", "The remaining notes are on the crystal's structure and ground state.", "The crystal's relaxation began in space group C2/c with 6 atoms in the primitive cell, and didn't keep that symmetry.", "Another structure of this formula, one built by analogy with a form of LaS₂, in space group Pnma, lies 39 meV per atom below the crystal.", "With an open 4f shell on Yb, the crystal may really have a gap: in our tests r²SCAN left none in NaYbS₂, to which HSE06 gave 2.2 eV."]}, "run_times": {"this_property": ["The learned potential PET-OMat, first guess at the structure, which DFT may not use (24 atoms): 18 s on 4 vCPUs (AMD EPYC).", "The learned potential PET-OMat, screening and relaxations of candidate slabs, 3 runs (at most 96 atoms): from 2.5 min (1 face) to 14 min (16 faces) on 16 vCPUs, summing to 20 min.", "r²SCAN relaxation in a fixed cell, 3 runs (spin-polarised, cell with vacuum): from 5.6 min (72 atoms, 15 k-points, 8 steps) to 14 min (48 atoms, 20 k-points, 13 steps) on 16 vCPUs, summing to 32 min.", "r²SCAN single point, 6 runs (spin-polarised): from 2.9 min (24 atoms, 378 k-points) to 7.1 min (72 atoms, 24 k-points, cell with vacuum) on 16 vCPUs, summing to 32 min.", "Together these used 22 vCPU-hours.", "These runs were for 3 cuts of its faces together."]}}